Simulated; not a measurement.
{"material": "amorphous Si₀.₈In₀.₂O₁.₉ on Si", "family": "amorphous insulators on silicon, germanium and other cubic channels", "design": {"channel": "Si", "host": "Si", "guest": "In", "share": 0.2, "nitrogen": 0}, "what": "one cell of amorphous Si₀.₈In₀.₂O₁.₉", "formula": "In8O76Si32", "method": "Quenched from the melt with the learned potential PET-MAD, which also gave the vibrations, and relaxed with its cell in r²SCAN (our DFT code). The gap with vibrations is from one snapshot, so its difference from the gap at rest is noisy. A gap is at Γ. It passes over one filled level for every 20 anions, and up to as many empty ones that are spread over fewer than ten atoms. The optical permittivity is from r²SCAN in VASP.", "check_against_measurements": {"summary": "This method failed its check, against internal photoemission from one group on 12 channels and photoemission from seven groups on silicon. Between channels, a change in the insulator's conduction edge over the channel's valence edge was 0.68 eV off (root mean square), where 0.5 was allowed and predicting no change gives 0.70. A change of insulator was 0.69 eV off for electrons, against 0.64, and 0.87 for holes, against 0.92. Without silica, both were about twice as far off as predicting no change. Against internal photoemission, the conduction edges of insulators other than silica lay 0.5 eV too low on silicon, on average, and 0.5 eV too high on germanium. Barriers for holes were 0.7 eV too high on average, and Al₂O₃'s and HfO₂'s on silicon 0.9 to 2.3 eV too high. Nine of the alloy channels weren't compared, SiGe among them. The channel's gap, which the barrier for electrons subtracts, is unchecked, as are the density, the permittivity and the bonds.", "properties": {}}, "caveats": ["By our own rule, a cell is partly crystallised if its cations' strongest Bragg peak is over half a perfect crystal's. Glassy ones have 0.15 to 0.4 of it, and some lie between.", "The hybrid's gaps of these glasses can miss those of real films by about 2 eV either way. Silica's is 9.9 eV against a measured 8.9 (Afanas'ev and Stesmans, 2000)."], "quench_ps": 13.8, "partly_crystallised": false, "density_g_cm3": 2.872, "optical_permittivity_zz": 2.35, "gap_ev": {"r2scan": 3.601, "hse06": 4.717, "dielectric_dependent_pbe0": 7.261, "dielectric_dependent_pbe0_with_vibrations": 7.068}, "cations": {"In": {"anions_around": 4.25, "median_bond_angstrom": 2.053}, "Si": {"anions_around": 4.0, "median_bond_angstrom": 1.619}}, "largest_force_left_ev_angstrom": 0.051, "structure_from_learned_potential": {"lattice_angstrom": [[12.204, 0.0, 0.0], [0.0, 12.204, 0.0], [0.0, 0.0, 12.204]], "sites_fractional": [["In", 0.6444, 0.5944, 0.7565], ["O", 0.5942, 0.2478, 0.6521], ["O", 0.8817, 0.2085, 0.2359], ["O", 0.3352, 0.4335, 0.7225], ["O", 0.2462, 0.41, 0.5222], ["O", 0.0406, 0.1186, 0.7053], ["Si", 0.9101, 0.5124, 0.1482], ["In", 0.7494, 0.0577, 0.4757], ["O", 0.3854, 0.3796, 0.9273], ["Si", 0.4049, 0.8351, 0.2609], ["O", 0.6753, 0.5073, 0.3957], ["O", 0.0284, 0.6448, 0.8125], ["Si", 0.2889, 0.2697, 0.2415], ["Si", 0.5866, 0.9591, 0.9323], ["O", 0.6071, 0.0753, 0.4062], ["O", 0.346, 0.9318, 0.1845], ["O", 0.3463, 0.8006, 0.6361], ["Si", 0.1263, 0.9876, 0.0178], ["O", 0.0399, 0.2799, 0.85], ["O", 0.538, 0.886, 0.6074], ["Si", 0.2755, 0.6271, 0.3382], ["In", 0.1824, 0.0245, 0.6883], ["O", 0.1758, 0.3421, 0.23], ["O", 0.3627, 0.5312, 0.3786], ["In", 0.0086, 0.8069, 0.829], ["Si", 0.9199, 0.8769, 0.0742], ["O", 0.8513, 0.7965, 0.99], ["O", 0.5097, 0.7851, 0.1953], ["O", 0.5214, 0.6952, 0.7176], ["O", 0.3474, 0.312, 0.3522], ["O", 0.8031, 0.3702, 0.5118], ["O", 0.8297, 0.1421, 0.8465], ["O", 0.4147, 0.1369, 0.5679], ["O", 0.1915, 0.5608, 0.2603], ["Si", 0.6117, 0.9564, 0.6963], ["Si", 0.4207, 0.37, 0.8002], ["O", 0.2458, 0.954, 0.9791], ["O", 0.0393, 0.4883, 0.1336], ["O", 0.4625, 0.4072, 0.5137], ["Si", 0.1612, 0.4649, 0.1747], ["Si", 0.3533, 0.409, 0.4426], ["O", 0.6854, 0.6895, 0.0918], ["Si", 0.1007, 0.7267, 0.4848], ["O", 0.7651, 0.3479, 0.7183], ["O", 0.1778, 0.2829, 0.6828], ["O", 0.8096, 0.7456, 0.3666], ["Si", 0.4851, 0.1711, 0.6721], ["In", 0.4683, 0.0151, 0.469], ["O", 0.0346, 0.0544, 0.3949], ["O", 0.9167, 0.8237, 0.1983], ["In", 0.9502, 0.0609, 0.2525], ["Si", 0.6236, 0.8006, 0.1331], ["Si", 0.299, 0.3518, 0.0245], ["Si", 0.2757, 0.7857, 0.748], ["O", 0.8627, 0.5727, 0.4835], ["Si", 0.3422, 0.958, 0.8865], ["O", 0.0155, 0.6851, 0.393], ["O", 0.6468, 0.2545, 0.8722], ["Si", 0.0544, 0.2508, 0.7221], ["Si", 0.8932, 0.6413, 0.3748], ["Si", 0.0785, 0.2263, 0.9639], ["O", 0.3519, 0.8299, 0.8471], ["Si", 0.1148, 0.6165, 0.717], ["O", 0.1361, 0.0122, 0.1489], ["O", 0.7049, 0.865, 0.2154], ["O", 0.6806, 0.5363, 0.6032], ["O", 0.3592, 0.2955, 0.1301], ["O", 0.4587, 0.9928, 0.9368], ["O", 0.0765, 0.679, 0.6056], ["O", 0.5516, 0.4185, 0.7807], ["O", 0.7382, 0.6384, 0.8824], ["O", 0.9948, 0.2576, 0.0595], ["O", 0.6612, 0.0625, 0.962], ["O", 0.2032, 0.2674, 0.9859], ["O", 0.163, 0.8609, 0.7491], ["O", 0.0415, 0.8792, 0.002], ["Si", 0.7821, 0.6758, 0.0002], ["O", 0.4205, 0.2428, 0.7645], ["O", 0.3081, 0.0421, 0.7917], ["Si", 0.2248, 0.4043, 0.653], ["Si", 0.8146, 0.8496, 0.2861], ["O", 0.4314, 0.888, 0.3769], ["O", 0.0903, 0.8585, 0.4902], ["O", 0.8872, 0.5694, 0.2649], ["O", 0.2178, 0.6783, 0.4454], ["O", 0.8711, 0.5914, 0.0491], ["O", 0.2082, 0.9457, 0.3359], ["O", 0.2076, 0.0341, 0.5285], ["O", 0.0824, 0.0921, 0.951], ["O", 0.9643, 0.3156, 0.651], ["O", 0.8347, 0.9645, 0.3519], ["O", 0.2758, 0.1372, 0.2496], ["O", 0.7787, 0.2238, 0.0408], ["O", 0.2359, 0.6603, 0.7564], ["Si", 0.7334, 0.1687, 0.9302], ["Si", 0.474, 0.7636, 0.6153], ["O", 0.5399, 0.0629, 0.7261], ["O", 0.828, 0.1666, 0.5867], ["O", 0.7259, 0.9826, 0.6343], ["O", 0.6056, 0.8677, 0.0229], ["Si", 0.2471, 0.0089, 0.2283], ["O", 0.6269, 0.9022, 0.8162], ["Si", 0.6428, 0.315, 0.7557], ["Si", 0.7566, 0.4945, 0.4981], ["Si", 0.1304, 0.976, 0.4396], ["In", 0.5372, 0.5507, 0.4753], ["O", 0.9191, 0.8958, 0.7329], ["O", 0.2429, 0.4647, 0.0684], ["O", 0.3294, 0.7256, 0.2706], ["O", 0.847, 0.3976, 0.1389], ["In", 0.8727, 0.0491, 0.7194], ["O", 0.9009, 0.004, 0.0971], ["O", 0.1295, 0.4879, 0.6906], ["Si", 0.8382, 0.2979, 0.6154], ["Si", 0.8745, 0.2691, 0.1199], ["O", 0.4875, 0.703, 0.501]]}, "structure_after_r2scan": {"lattice_angstrom": [[12.238, 0.192, 0.099], [0.192, 11.994, -0.244], [0.099, -0.244, 11.956]], "sites_fractional": [["In", 0.6409, 0.5887, 0.7549], ["O", 0.5995, 0.223, 0.6523], ["O", 0.8844, 0.2285, 0.2448], ["O", 0.3376, 0.416, 0.7306], ["O", 0.2566, 0.401, 0.5258], ["O", 0.0406, 0.1105, 0.6911], ["Si", 0.9167, 0.5244, 0.1454], ["In", 0.7103, 0.0755, 0.4747], ["O", 0.3925, 0.3764, 0.9398], ["Si", 0.4012, 0.8268, 0.2645], ["O", 0.6884, 0.5089, 0.3802], ["O", 0.0439, 0.6498, 0.8313], ["Si", 0.2877, 0.2531, 0.2462], ["Si", 0.5837, 0.9723, 0.9416], ["O", 0.5686, 0.0916, 0.4057], ["O", 0.3381, 0.9128, 0.1774], ["O", 0.355, 0.8067, 0.6377], ["Si", 0.1232, 0.9943, 0.0147], ["O", 0.0289, 0.2801, 0.8439], ["O", 0.5742, 0.8315, 0.6229], ["Si", 0.2778, 0.6204, 0.3491], ["In", 0.1904, 0.0202, 0.6767], ["O", 0.1759, 0.3325, 0.2419], ["O", 0.3642, 0.518, 0.3787], ["In", 0.008, 0.813, 0.8221], ["Si", 0.9185, 0.8874, 0.0739], ["O", 0.8514, 0.8058, 0.9862], ["O", 0.5119, 0.7775, 0.2012], ["O", 0.4966, 0.6537, 0.7096], ["O", 0.3579, 0.2957, 0.351], ["O", 0.8139, 0.3734, 0.4995], ["O", 0.8324, 0.1182, 0.8517], ["O", 0.3931, 0.1774, 0.5689], ["O", 0.1842, 0.5566, 0.2794], ["Si", 0.6098, 0.9436, 0.687], ["Si", 0.427, 0.3611, 0.8097], ["O", 0.2465, 0.9641, 0.9809], ["O", 0.0443, 0.4849, 0.1369], ["O", 0.4771, 0.3976, 0.5081], ["Si", 0.1612, 0.4583, 0.1887], ["Si", 0.3641, 0.3972, 0.4449], ["O", 0.6904, 0.6935, 0.0851], ["Si", 0.1043, 0.7345, 0.5014], ["O", 0.7611, 0.3448, 0.709], ["O", 0.1769, 0.2729, 0.6799], ["O", 0.8103, 0.7662, 0.3758], ["Si", 0.479, 0.1648, 0.6658], ["In", 0.4119, 0.0554, 0.4452], ["O", 0.0345, 0.0568, 0.4043], ["O", 0.9128, 0.8357, 0.1994], ["In", 0.9434, 0.0743, 0.2646], ["Si", 0.6208, 0.8033, 0.1331], ["Si", 0.2992, 0.3417, 0.0277], ["Si", 0.2846, 0.7878, 0.7515], ["O", 0.867, 0.5819, 0.4805], ["Si", 0.3441, 0.9686, 0.887], ["O", 0.0165, 0.7069, 0.4068], ["O", 0.6564, 0.2482, 0.8721], ["Si", 0.052, 0.2452, 0.7139], ["Si", 0.8976, 0.661, 0.3798], ["Si", 0.0752, 0.2323, 0.958], ["O", 0.3611, 0.8357, 0.8507], ["Si", 0.1254, 0.6166, 0.728], ["O", 0.1314, 0.0237, 0.1489], ["O", 0.6987, 0.8724, 0.2167], ["O", 0.6838, 0.5385, 0.594], ["O", 0.3487, 0.2637, 0.1254], ["O", 0.4564, 0.0131, 0.9382], ["O", 0.0776, 0.6824, 0.6205], ["O", 0.5535, 0.4095, 0.7817], ["O", 0.746, 0.641, 0.8715], ["O", 0.9977, 0.2669, 0.0626], ["O", 0.6601, 0.0701, 0.9851], ["O", 0.1995, 0.2744, 0.9716], ["O", 0.1698, 0.865, 0.754], ["O", 0.0408, 0.8856, 0.9999], ["Si", 0.7894, 0.681, 0.9923], ["O", 0.4367, 0.2289, 0.7817], ["O", 0.3055, 0.0481, 0.7898], ["Si", 0.2298, 0.3931, 0.6575], ["Si", 0.8079, 0.8647, 0.2884], ["O", 0.416, 0.8986, 0.3781], ["O", 0.1024, 0.8707, 0.5162], ["O", 0.8975, 0.5949, 0.261], ["O", 0.2212, 0.6801, 0.4596], ["O", 0.8833, 0.5992, 0.0407], ["O", 0.1888, 0.923, 0.3234], ["O", 0.2289, 0.0356, 0.5099], ["O", 0.0792, 0.0959, 0.944], ["O", 0.9649, 0.3124, 0.641], ["O", 0.8192, 0.9862, 0.3533], ["O", 0.2784, 0.1183, 0.2697], ["O", 0.7853, 0.2323, 0.0436], ["O", 0.248, 0.6603, 0.7567], ["Si", 0.7394, 0.1639, 0.9377], ["Si", 0.4753, 0.744, 0.6134], ["O", 0.5089, 0.0332, 0.6752], ["O", 0.8252, 0.1659, 0.5718], ["O", 0.7181, 0.9875, 0.6253], ["O", 0.5918, 0.8722, 0.0253], ["Si", 0.2393, 0.994, 0.2249], ["O", 0.6284, 0.926, 0.8185], ["Si", 0.6452, 0.3026, 0.7535], ["Si", 0.7652, 0.4997, 0.487], ["Si", 0.1327, 0.9749, 0.4379], ["In", 0.5451, 0.5412, 0.4627], ["O", 0.9166, 0.8869, 0.7154], ["O", 0.2518, 0.457, 0.0879], ["O", 0.3331, 0.7132, 0.2764], ["O", 0.8464, 0.414, 0.141], ["In", 0.8693, 0.0445, 0.701], ["O", 0.8987, 0.0173, 0.1017], ["O", 0.1367, 0.4849, 0.6974], ["Si", 0.8404, 0.2983, 0.6033], ["Si", 0.8768, 0.282, 0.1247], ["O", 0.4763, 0.6916, 0.4886]]}, "run_times": ["r²SCAN and HSE06 on the channel's crystal in our DFT code (8 atoms): 26 s on 16 vCPUs (Intel Xeon).", "melt, quench and vibrations of the glass with PET-MAD, 6 runs (116 atoms): 4,463 to 4,695 s each on 4 vCPUs (AMD EPYC).", "r²SCAN relaxation of the glass in our DFT code, 6 runs (116 atoms): 132 to 743 s each on 16 vCPUs (AMD EPYC, Intel Xeon).", "levels of the glass in our DFT code, once with HSE06 and twice with dielectric-dependent PBE0, 6 runs (116 atoms): 223 to 407 s each on 16 vCPUs (AMD EPYC).", "melt and quench of the insulator on the channel with PET-MAD, 10 runs (220 atoms): 550 to 1,349 s each on 16 vCPUs (AMD EPYC, Intel Xeon).", "r²SCAN relaxation of the stack in our DFT code, 10 runs (220 atoms): 84 to 249 s each on 16 vCPUs (AMD EPYC, Intel Xeon)."]}